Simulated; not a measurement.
{"formula": "YTiSbO6", "space_group": "P312", "property": "phonon spectrum", "method": {"name": "harmonic phonons by finite displacements in r²SCAN", "program": "The DFT code for the forces and phonopy 4.13 for the interpolation, with our own scripts for the force constants and sums", "known_error": "In our tests of r²SCAN on insulators without moments, the highest optical frequency at Γ, without any longitudinal shift, was typically 1.3% from the measured one (91 crystals) and the entropy at 298 K 1.2% (62), with nine in ten within about 6 and 4%, but one soft polar mode was 30% too low."}, "notes": ["The force constants are from frozen waves at 4 distinct wavevectors, on a superlattice that is at least 9 Å across.", "The LO–TO splitting is from Born charges and ε∞ found by perturbation theory with r²SCAN.", "The optical frequencies at Γ are without the shift of the longitudinal modes.", "On a superlattice under 10 Å across the displacements may be off by 5% or more, since it has few of the long waves on which they rest.", "The sums over the modes are given whether or not the crystal survives to each temperature, and leave out anharmonicity and thermal expansion.", "An instability between the calculated wavevectors could be missed, as could a weak one to a uniform strain.", "The Debye temperature is that of a Debye spectrum with the same mean frequency, and can lie far from the usual one, which rests on the sound waves.", "The dispersion's lines are in the reciprocal axes of the conventional cell, and run from Γ up to the wave that doubles the primitive cell. A point with * is interpolated, which is least sure for the lowest branches, and can make a real mode imaginary. At ζ = 0 the longitudinal modes have their shift for that direction. On a superlattice under 10 Å across, a low mode with * can be off by half or more, as one was in our test of HfVGe.", "The values leave out spin–orbit coupling.", "The remaining notes are on the crystal's structure and ground state.", "In a wide-gap oxide of Ti, V, Nb, Ta, Mo or W, the gap in r²SCAN is typically 0 to 15% below the measured edge of absorption, by our tests."], "values": {"has_imaginary_modes": false, "highest_frequency_cm-1": 731, "optical_frequencies_at_gamma_cm-1": [112, 172, 175, 175, 253, 253, 294, 294, 295, 358, 358, 371, 422, 422, 476, 484, 484, 528, 528, 570, 643, 643, 655, 689], "highest_longitudinal_frequency_at_gamma_cm-1": 731, "frequencies_at_zone_boundary_cm-1": {"L": [55, 98, 140, 143, 154, 190, 203, 223, 242, 289, 290, 307, 315, 363, 402, 438, 455, 457, 517, 536, 539, 574, 596, 617, 673, 687, 689], "M": [91, 103, 129, 133, 151, 175, 217, 233, 260, 260, 307, 315, 319, 363, 384, 423, 474, 477, 483, 544, 552, 578, 604, 629, 675, 694, 705], "A": [109, 109, 131, 138, 138, 158, 210, 210, 231, 310, 310, 328, 331, 359, 359, 443, 443, 474, 474, 538, 539, 539, 634, 634, 649, 688, 724]}, "dispersion_cm-1": {"(ζ, 0, 0)": {"ζ = 0": [0, 0, 0, 112, 172, 175, 191, 253, 254, 294, 295, 341, 358, 371, 372, 422, 473, 476, 484, 516, 528, 570, 633, 643, 655, 689, 731], "ζ = 1/4*": [58, 77, 116, 131, 161, 168, 176, 239, 257, 282, 304, 333, 349, 364, 376, 419, 474, 476, 483, 530, 538, 573, 622, 637, 666, 687, 722], "ζ = 1/2": [91, 103, 129, 133, 151, 175, 217, 233, 260, 260, 307, 315, 319, 363, 384, 423, 474, 477, 483, 544, 552, 578, 604, 629, 675, 694, 705]}, "(ζ, ζ, 0)": {"ζ = 0": [0, 0, 0, 112, 172, 175, 191, 253, 254, 294, 295, 341, 358, 371, 372, 422, 473, 476, 484, 516, 528, 570, 633, 643, 655, 689, 731], "ζ = 1/3*": [113, 116, 128, 130, 142, 167, 230, 236, 250, 257, 306, 314, 327, 357, 392, 423, 457, 479, 488, 548, 566, 580, 585, 630, 683, 695, 695], "ζ = 1/2": [91, 103, 129, 133, 151, 175, 217, 233, 260, 260, 307, 315, 319, 363, 384, 423, 474, 477, 483, 544, 552, 578, 604, 629, 675, 694, 705]}, "(0, 0, ζ)": {"ζ = 0": [0, 0, 0, 128, 175, 175, 216, 253, 253, 294, 294, 315, 358, 358, 371, 422, 422, 484, 484, 528, 528, 528, 643, 643, 655, 689, 725], "ζ = 1/4*": [65, 66, 96, 136, 160, 165, 229, 229, 232, 303, 303, 311, 358, 359, 360, 424, 441, 474, 483, 527, 533, 539, 636, 642, 652, 688, 724], "ζ = 1/2": [109, 109, 131, 138, 138, 158, 210, 210, 231, 310, 310, 328, 331, 359, 359, 443, 443, 474, 474, 538, 539, 539, 634, 634, 649, 688, 724]}}, "density_of_states": {"bin_width_cm-1": 40, "percent_of_modes": [0, 2, 8, 8, 6, 7, 5, 9, 6, 5, 4, 7, 4, 8, 5, 6, 4, 7, 0]}, "mean_frequency_cm-1": 379, "mean_frequency_by_element_cm-1": {"Y": 163, "Ti": 308, "Sb": 235, "O": 450}, "debye_temperature_of_the_mean_frequency_K": 726, "widest_gap_cm-1": 9, "branch_groups": [{"branches": 15, "range_cm-1": [0, 409], "kinetic_energy_percent": {"O": 47, "Y": 20, "Sb": 17, "Ti": 16}}, {"branches": 12, "range_cm-1": [418, 731], "kinetic_energy_percent": {"O": 91}}], "zero_point_energy_meV_per_atom": 70.4, "vibrational_free_energy_meV_per_atom": {"50 K": 70, "100 K": 69, "200 K": 61, "298 K": 46, "600 K": -34, "1000 K": -196}, "vibrational_entropy_J_per_K_mol_atoms": {"50 K": 1.0, "100 K": 4.0, "200 K": 11.2, "298 K": 17.8, "600 K": 32.6, "1000 K": 44.7}, "isochoric_heat_capacity_J_per_K_mol_atoms": {"50 K": 2.4, "100 K": 6.9, "200 K": 14.3, "298 K": 18.6, "600 K": 23.0, "1000 K": 24.2}, "isochoric_specific_heat_at_298_K_J_per_g_K": 0.471, "mean_on_site_force_constant_N_per_m": {"Y": 172, "Ti": 335, "Sb": 604, "O": 218}, "rms_displacement_along_one_axis_at_298_K_Å": {"Y": 0.072, "Ti": 0.071, "Sb": 0.06, "O": 0.078}, "rms_displacement_along_one_axis_at_0_K_Å": {"Y": 0.037, "Ti": 0.04, "Sb": 0.03, "O": 0.054}, "rms_displacement_by_axis_at_298_K_Å": {"Y": {"c": 0.063, "perpendicular to c": 0.076}, "Ti": {"c": 0.086, "perpendicular to c": 0.062}, "Sb": {"c": 0.067, "perpendicular to c": 0.056}, "O": {"c": 0.08, "perpendicular to c": 0.076}}}, "structure": {"cell": {"a": 5.17, "c": 4.86}, "sites": [["Y", "1a", 0, 0, 0], ["Ti", "1d", "1/3", "2/3", 0.5], ["Sb", "1f", "2/3", "1/3", 0.5], ["O", "6l", 0.002, 0.3625, 0.2784]], "relaxed_in": "r²SCAN", "starting_structure": "a calculated one, made by putting other elements into a structure from the Materials Project or the Crystallography Open Database and relaxing it with the learned potential PET-OMat"}, "ground_state": {"method": "r²SCAN", "program": "dft", "energy_above_hull_meV_per_atom": 20, "magnetic_order": "none"}, "notes_on_the_results": {"notes": ["The zone's boundary is listed only where a wave doubles the cell. The softest mode there has 54% of its kinetic energy on Y, 20% on Sb, 15% on Ti and 11% on O. Y moves furthest."]}, "run_times": {"this_property": ["r²SCAN single point, 13 runs (9 atoms, 192 k-points): 13 to 20 s each on 4 vCPUs (AMD EPYC), summing to 4.0 min.", "r²SCAN single point, 34 runs (18 atoms, 96 k-points): 8 to 15 s each on 16 vCPUs (AMD EPYC), summing to 6.2 min.", "r²SCAN DFPT permittivity and Born charges with their ground state (9 atoms, 96 k-points, further k-points of its own for the field's response): 16 s on 4 vCPUs (Intel Xeon Platinum 8488C).", "phonopy, phonon spectrum and thermal properties from given force constants (9 atoms): 3 s on 4 vCPUs (AMD EPYC).", "phonopy, phonon density of states from given force constants (9 atoms): 2 s on 4 vCPUs (AMD EPYC).", "phonopy, phonon dispersion from given force constants (9 atoms): 2 s on 4 vCPUs (AMD EPYC).", "Together these used 2.0 vCPU-hours."]}}